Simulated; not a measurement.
{"formula": "C11H11NOS2", "space_group": "P-1", "property": "band gap under pressure", "method": {"name": "r²SCAN+rVV10, from cells of slightly less and more volume with the shape and atoms relaxed, at 0 K", "program": "dft", "known_error": "In our tests of r²SCAN on nine mostly stiff crystals without moments, the gap's dE/d ln V was on average 1.0 eV from the measured one and its dE/dP 7 meV per GPa, though a soft crystal's error per GPa can be many times that."}, "notes": ["Its molecules, chains or layers are only weakly bound to one another, so the modulus, and any slope per GPa, is rough.", "The remaining notes are on the crystal's structure and ground state.", "In a crystal of molecules, the gap in r²SCAN+rVV10 was typically 35 to 45% narrower than by G₀W₀ in our tests."], "caution": "Some of these results are doubtful; see the notes after them.", "values": {"gap_slope_with_pressure_meV_per_GPa": -27.4, "gap_slope_with_log_volume_eV": 0.32, "least_direct_gap_slope_with_log_volume_eV": 0.32, "hydrostatic_bulk_modulus_GPa": 11.6}, "structure": {"cell": {"a": 6.18, "b": 8.061, "c": 11.102, "alpha": 78.62, "beta": 79.63, "gamma": 76.27}, "sites": [["C", "2i", 0.0003, 0.4729, 0.3248], ["C", "2i", 0.0274, 0.3676, 0.77], ["C", "2i", 0.1495, 0.7385, 0.8576], ["C", "2i", 0.161, 0.6971, 0.5042], ["C", "2i", 0.1856, 0.3429, 0.3431], ["C", "2i", 0.2182, 0.0918, 0.0976], ["C", "2i", 0.215, 0.8665, 0.7633], ["C", "2i", 0.3031, 0.5838, 0.8865], ["C", "2i", 0.4119, 0.3174, 0.2746], ["C", "2i", 0.4314, 0.8372, 0.6987], ["C", "2i", 0.4828, 0.444, 0.1789], ["H", "2i", -0.0263, 0.3975, 0.8637], ["H", "2i", 0.0719, 0.7205, 0.2448], ["H", "2i", 0.0993, 0.9872, 0.7379], ["H", "2i", 0.1673, -0.0133, 0.0676], ["H", "2i", 0.2038, 0.3014, 0.7639], ["H", "2i", 0.2407, 0.056, 0.1954], ["H", "2i", 0.2501, 0.4843, 0.9591], ["H", "2i", 0.3366, 0.4655, 0.5912], ["H", "2i", 0.3757, 0.1153, 0.0426], ["H", "2i", 0.3716, 0.5671, 0.1556], ["H", "2i", 0.4785, 0.9392, 0.6262], ["O", "2i", 0.0586, 0.2499, 0.0753], ["N", "2i", 0.1847, 0.5534, 0.5901], ["S", "2i", 0.1132, 0.1893, 0.4704], ["S", "2i", 0.361, 0.7585, 0.3923]], "relaxed_in": "r²SCAN+rVV10", "starting_structure": "a measured one from the Crystallography Open Database"}, "ground_state": {"method": "r²SCAN+rVV10", "program": "dft", "energy_above_hull_meV_per_atom": 180, "band_gap_eV": 2.38, "magnetic_order": "none"}, "notes_on_the_results": {"notes": ["With 2% less and more volume (steps of 0.02 in ln V), and the shape and atoms relaxed, the pressure changes by +0.26 and −0.21 GPa, which is a bulk modulus of 11.6 GPa. Each 1% of volume changes a by 0.21%, b by 0.49% and c by 0.43%, and the angles too.", "The r²SCAN+rVV10 gap changes by −7 meV when squeezed and by +6 meV when stretched, so dE/d ln V is 0.32 eV and dE/dP is −27.4 meV per GPa.", "The gap stays direct, so the least direct gap has nearly the same slope.", "A slope of under 1 eV in the volume is within the method's error, so even its sign is unsure.", "The remaining notes are on the crystal's structure and ground state.", "Its volume ends 7% smaller than in the measured structure from which it began. The calculation leaves out thermal and zero-point expansion."]}, "run_times": {"this_property": ["r²SCAN+rVV10 relaxation in a fixed cell, 11 runs (52 atoms, 90 k-points): from 24 s (5 steps) to 2.6 min (9 steps) on 16 vCPUs, summing to 16 min.", "r²SCAN+rVV10 single point with band energies, 3 runs (52 atoms, 18 k-points, bands at 40 k-points): 13 to 20 s each on 16 vCPUs (Intel Xeon), summing to 48 s.", "Together these used 4.4 vCPU-hours."]}}